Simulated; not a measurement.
{"formula": "NdOs4B4", "space_group": "P4_2/n", "property": "relaxed structure and formation energy", "method": {"name": "r²SCAN", "program": "our DFT code", "known_error": "On compounds of trivalent lanthanides with 4f in the core in our tests, it missed measured volumes by 1.5% and five formation enthalpies by 0.1 eV per atom on average. Its competing phases and elements may have used one too. Put on one zero, their energies agreed within 0.13 meV per atom in nine of ten, but about one magnetic run in fifty ended in another state."}, "notes": ["A learned potential took the relaxation's first steps, and DFT finished it. No distortion of lower symmetry was looked for, except any that an order of spins or orbitals brings, so the crystal may be unstable against one.", "The values with spin–orbit coupling rest on a further run, with no atom moved. All the others leave it out. The coupling's change in the states at the Fermi level is from a coarse mesh of k-points, which in our tests left it up to 0.06 per eV per atom off.", "The hull is built from a list of measured and predicted phases of these elements, in the same method. Most of those were relaxed by a learned potential and then loosely by DFT, which in a few left the potential's cell as it was.", "The states at the Fermi level are averaged over about 0.1 eV.", "The formation energy is relative to double hcp Nd, hcp Os and α-rhombohedral B.", "Our list of phases has no other structure of this formula, so none was compared.", "Nd is calculated as trivalent, with its 4f electrons held in the core, so their moment and levels are left out. Its PAW file is pslibrary's, regenerated with an added f projector that was set by agreement with VASP.", "Holding 4f in the core leaves false steps in formation energy from one lanthanide to the next. The energy above the hull mostly cancels these steps. A frozen 4f shell overstates the lanthanides' contraction. In our r²SCAN tests against measured cells, insulators' volumes were typically 2% too large with Pr or Nd and 1 to 2% too small with Dy to Tm, against 0.5% too large with Y, La or Lu.", "Its values with spin–orbit coupling are our DFT code's without it, plus the changes that VASP finds in r²SCAN, since our DFT code can't add it with our PAW files that hold 4f electrons in the core."], "values": {"formation_energy_eV_per_atom": -0.431, "energy_above_hull_meV_per_atom": 0, "band_gap_eV": 0.0, "states_at_fermi_level_per_eV_per_atom": 0.71, "unenhanced_sommerfeld_coefficient_mJ_per_K2_per_mol_of_atoms": 1.67, "density_g_per_cm3": 13.7, "volume_Å3_per_atom": 12.77, "magnetic_order_without_4f_moments": "none", "formation_energy_with_spin_orbit_eV_per_atom": -0.421, "band_gap_with_spin_orbit_eV": 0.0, "states_at_fermi_level_with_spin_orbit_per_eV_per_atom": 0.68, "dimensions_of_bonding": 3, "is_polar": false, "nearest_neighbours_Å": {"B–B": 1.78, "Os–B": 2.13, "Nd–B": 2.92}, "neighbours": {"Nd": "12 B (4 at 2.92, 4 at 3.07 and 4 at 3.47 Å) and 8 Os (4 at 3.21 and 4 at 3.22 Å)", "Os": "4 B at 2.13 to 2.18 Å, 6 Os (1 at 2.74, 4 at 2.78 and 1 at 2.92 Å) and 2 Nd at 3.21 and 3.22 Å [1 more B at 2.80 Å]", "B": "1 B at 1.78 Å, 4 Os at 2.13 to 2.18 Å and 3 Nd (1 at 2.92, 1 at 3.07 and 1 at 3.47 Å)"}, "shortest_distances_of_other_pairs_Å": {"Nd–Nd": 3.99}, "lowest_mixture_of_other_formulas": [{"formula": "NdOs2B2", "space_group": "Fddd", "share_of_atoms": 0.556, "formation_energy_eV_per_atom": -0.506, "structure_is_from": "the Materials Project"}, {"formula": "OsB", "space_group": "P-6m2", "share_of_atoms": 0.444, "formation_energy_eV_per_atom": -0.264, "structure_is_from": "the Materials Project"}], "energy_above_that_mixture_meV_per_atom": -32}, "measured": ["Measured at an unlisted temperature: a = 7.559 Å and c = 4.003 Å (Hiebl et al., Journal of the Less Common Metals, 1981; COD 1511492). The relaxed volume is 0.5% larger. In the measured cell, the relaxed fractional coordinates put every atom within 0.04 Å of its measured place.", "Measured: volume 12.71 Å³/atom (diffraction)."], "structure": {"origin_choice": 2, "cell": {"a": 7.593, "c": 3.988}, "sites": [["Nd", "2a", 0.25, 0.25, 0.25], ["Os", "8g", 0.1043, 0.6439, 0.1387], ["B", "8g", 0.0313, 0.9143, 0.1401]], "relaxed_in": "r²SCAN", "before_relaxation": {"source": "a measured one from the Crystallography Open Database", "space_group": "P4_2/n", "origin_choice": 2, "cell": {"a": 7.559, "c": 4.003}, "sites": [["Nd", "2a", 0.25, 0.25, 0.25], ["Os", "8g", 0.1061, 0.6418, 0.1372], ["B", "8g", 0.032, 0.915, 0.15]]}}, "notes_on_the_results": {"notes": ["The relaxed crystal is itself among the listed phases, one from the Materials Project, and the Materials Project or the COD lists a sample in its space group.", "No lower state came from starting with parallel or opposed spins."]}, "run_times": {"relaxation_and_ground_state": ["Our DFT code, r²SCAN single point, 10 runs (18 atoms): from 7 s (160 k-points, light settings) to 38 s (160 k-points, spin-polarised, light settings) on 4 vCPUs, summing to 3.7 min.", "Our DFT code, r²SCAN single point (36 atoms, 96 k-points, spin-polarised, light settings): 4 s on one H100 GPU.", "Our DFT code, r²SCAN single point (36 atoms, 96 k-points, spin-polarised, light settings): 25 s on 16 vCPUs (AMD EPYC).", "Our DFT code, r²SCAN relaxation (18 atoms, 160 k-points, 5 steps): 10 s on 16 vCPUs (AMD EPYC).", "Our DFT code, r²SCAN single point with band energies (18 atoms, 192 k-points, bands at 152 k-points): 31 s on 4 vCPUs (Intel Xeon 6975P-C)."]}}